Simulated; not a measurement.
{"material": "amorphous As₁₆Se₈₄", "nominal_atomic_percent": {"As": 16.0, "Se": 84.0}, "how_its_cells_were_made": "A learned potential (a NEP) cooled 6 melts of about 100 atoms (starting temperature 1200 K) at 0.7 K/ps, under 0.3 GPa, and another, PET-MAD, annealed them. VASP, in r²SCAN+rVV10 without spin, then relaxed each glass's atoms and volume at 0 K. The melts were cooled under a load, which was chosen to bring six trial glasses near their measured densities. So fast a quench leaves more disorder than a real glass has, and the composition may really crystallise or unmix.", "cells": 6, "density": {"method": "The volume that VASP's r²SCAN+rVV10 gave after the learned potential's quench.", "known_error": "It was about 4% under the measured density in 32 chalcogenide glasses and films.", "g_per_cm3": 4.29}, "thermal_conductivity": {"method": "Calculated by the harmonic theory of Allen and Feldman, in r²SCAN+rVV10 without spin, by our plane-wave PAW DFT code. That relaxed each cell's atoms again at its volume, to 0.003 eV/Å, and found its force constants by perturbation theory, at 300 eV and Γ. They were interpolated to 4×4×4 wavevectors, with the long-ranged forces of the Born charges. Those forces are left out in cells 1, 2 and 5, where the filled and empty levels at that k-point, which may be a defect's, lie within 0.5 eV, and the levels there are smeared by 0.05 eV. A mode's diffusivity sums its couplings to the others by the heat flux, and we gave that sum's delta function a Gaussian's standard deviation of 0.34 to 0.35 meV, which is four spacings of the lower half of the modes. The modes have Bose–Einstein statistics, and the structure is frozen at every temperature. Anharmonicity, the long free paths of sound waves, any electrons' heat and a film's interfaces are left out.", "known_error": "It usually reads low, and it failed its check on changes. For about 35 chalcogenide glasses and films at room temperature, it gave a median of about 0.75 of the measured value, and 0.6 to 1.15 for eight in ten. Most bulk selenides read about 0.7, as did Ge₂Sb₂Te₅, the best-measured film, while one laboratory's films and two Te-rich glasses mostly read high. It followed the changes among bulk Ge–Ga–Se glasses, but among like tellurides it did worse than assuming none. Other temperatures are unchecked, and many such glasses soften or crystallise below 600 K.", "numerical_tests": "In tests on about ten chalcogenide cells, another k-point moved the value at 300 K by up to 4%, and the recommended 500 eV by about 1% at most. Leaving out the Born charges' forces lowered it by 2 to 6%. VASP's force constants, with our own sum, gave 7% more in one cell. Twice the atoms moved GeSe₂'s by −1 ± 3%.", "cautions": ["Some of these results are doubtful; see the notes after them."], "at_300_k_w_per_m_k": 0.141, "its_standard_error_over_the_cells": 0.003, "by_cell_at_300_k_w_per_m_k": {"1": 0.136, "2": 0.143, "3": 0.143, "4": 0.147, "5": 0.147, "6": 0.132}, "thermal_diffusivity_at_300_k_mm2_per_s": 0.108, "by_temperature_w_per_m_k": {"100 K": 0.13, "150 K": 0.137, "200 K": 0.139, "250 K": 0.141, "300 K": 0.141, "400 K": 0.142, "500 K": 0.143, "600 K": 0.143}, "notes_on_the_results": {"cautions": ["In cell 6, some interpolated modes away from Γ are imaginary, and are left out."]}}, "minimum_thermal_conductivity": {"method": "Cahill and Pohl's formula, for comparison, with the speeds of sound from Voigt's averages of VASP's r²SCAN+rVV10 elastic constants. For those a learned potential proposed how the ions follow a strain.", "known_error": "It reads high. For about 35 chalcogenides, the value at 300 K was a median 1.3 times the measured one, and 1.1 to 2.1 for eight in ten. Such cells' Young's moduli average about 14% under the measured ones, so the speeds are probably a little low.", "longitudinal_and_transverse_speeds_km_per_s": [2.09, 1.1], "at_300_k_w_per_m_k": 0.24, "at_high_temperature_w_per_m_k": 0.25}, "thermodynamics": {"method": "Our harmonic sums over the same r²SCAN+rVV10 modes of our DFT code, at constant volume.", "known_error": "They weren't checked against measurements. They leave out anharmonicity, expansion, the glass transition and the configurational entropy.", "heat_capacity_j_per_g_k": {"100 K": 0.23, "150 K": 0.269, "200 K": 0.288, "250 K": 0.298, "300 K": 0.304, "400 K": 0.31, "500 K": 0.313, "600 K": 0.315}, "vibrational_entropy_at_300_k_j_per_k_and_mole_of_atoms": 44.0, "zero_point_energy_mev_per_atom": 24.7}, "vibrations": {"method": "Our sums over the same harmonic r²SCAN+rVV10 modes and Allen–Feldman diffusivities of our DFT code, with the cells pooled. A participation ratio is 1 where all atoms share a mode's energy equally.", "known_error": "They weren't checked against measurements. In four cells of various glasses, VASP's wavenumbers agreed within about 5 cm⁻¹ (root mean square). So small a cell describes the lowest band poorly, and overstates a localised mode's participation ratio.", "columns": ["per cent of the modes", "their mean diffusivity in mm²/s", "per cent of the conductivity at 300 K", "their mean participation ratio at Γ", "per cent of the infrared intensity at Γ, by the Born charges of cells 3, 4 and 6"], "by_wavenumber_per_cm": {"0 to 20": [3.9, 0.379, 14.2, 0.44, 0.5], "20 to 40": [11.3, 0.245, 26.7, 0.5, 1.6], "40 to 60": [12.4, 0.176, 21.0, 0.47, 3.4], "60 to 80": [10.8, 0.137, 14.2, 0.45, 4.2], "80 to 100": [9.7, 0.109, 10.1, 0.41, 4.4], "100 to 120": [8.9, 0.068, 5.7, 0.33, 4.3], "120 to 140": [6.1, 0.036, 2.0, 0.2, 4.1], "140 to 160": [1.7, 0.009, 0.1, 0.08, 1.5], "160 to 180": [0.2, 0.004, 0.0, 0.03, 0.0], "180 to 200": [1.3, 0.003, 0.0, 0.04, 2.2], "200 to 220": [5.4, 0.02, 1.0, 0.12, 27.1], "220 to 240": [8.6, 0.025, 1.9, 0.18, 22.3], "240 to 260": [8.7, 0.022, 1.6, 0.17, 10.7], "260 to 280": [9.4, 0.018, 1.4, 0.14, 10.0], "280 to 300": [1.5, 0.006, 0.1, 0.06, 1.8], "300 to 320": [0.3, 0.001, 0.0, 0.02, 2.0]}}, "dielectric_response": {"method": "Perturbation theory in r²SCAN+rVV10 by our DFT code, on one shifted k-point, with the ions' part from the harmonic modes at Γ. One soft mode can dominate that part in a cell, so these are medians over cells 3, 4 and 6.", "known_error": "These weren't checked against measurements, and defect levels in a quenched cell's gap can inflate them. In 99 chalcogenide cells the electronic constant was a median 6% above that of a method in VASP, and the static one 9%.", "electronic_dielectric_constant": 7.69, "static_dielectric_constant": 9.56, "mean_born_charges_e": {"As": 1.6, "Se": -0.3}}, "run_times": ["r²SCAN+rVV10 relaxation, perturbation theory and Allen–Feldman sums in our DFT code, 3 runs (100 atoms): 964 to 1,103 s each on 16 vCPUs (AMD EPYC).", "r²SCAN+rVV10 relaxation, perturbation theory with a field and Allen–Feldman sums in our DFT code, 3 runs (100 atoms): 1,097 to 1,471 s each on 16 vCPUs (AMD EPYC)."]}